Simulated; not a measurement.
{"formula": "Y3Pd2Zn", "space_group": "P-3m1", "property": "Bader charges", "method": {"name": "r²SCAN, with Bader's analysis of the density", "program": "our DFT code", "known_error": "In our tests on over 100 crystals, our DFT code's and VASP's mean charges of an element differed by 0.01 e in the median, and by about 0.3 e at most, in perchlorates, where our DFT code's match a calculation with all the electrons."}, "notes": ["Sites are numbered by element in the order of the structure's list, and are given only where an element's atoms differ by 0.05 e or more.", "A Bader charge is not an oxidation state: in a salt it's usually smaller, and in an alloy it also counts how the atoms share the space.", "Our own script averages the atoms' charges, and gives any maximum of the density on a bond between two like atoms of a non-metal or metalloid to those atoms.", "Electrons between the atoms, as in an electride, count as an atom's unless the density has a maximum there."], "caution": "The crystal's structure or ground state is in some doubt; see the notes after the results.", "values": {"mean_charges_e": {"Y": 1.6, "Pd": -1.81, "Zn": -1.18}, "charges_of_unlike_sites_e": {"Pd1": -1.72, "Pd2": -1.96, "Pd3": -1.78}, "mean_basin_volumes_Å3": {"Y": 16.2, "Pd": 28.9, "Zn": 24.6}}, "structure": {"cell": {"a": 4.978, "c": 12.194}, "sites": [["Y", "2c", 0, 0, 0.2462], ["Y", "2d", "1/3", "2/3", 0.0797], ["Y", "2d", "1/3", "2/3", 0.5827], ["Pd", "1a", 0, 0, 0], ["Pd", "1b", 0, 0, 0.5], ["Pd", "2d", "1/3", "2/3", 0.8274], ["Zn", "2d", "1/3", "2/3", 0.3304]], "relaxed_in": "r²SCAN", "starting_structure": "a calculated one from the Alexandria database"}, "ground_state": {"method": "r²SCAN", "program": "our DFT code", "energy_above_hull_meV_per_atom": 32, "magnetic_order": "none"}, "notes_on_the_results": {"notes": ["The remaining notes are on the crystal's structure and ground state.", "Another structure of this formula, one from Alexandria in space group P4/mmm, lies 11 meV per atom below the crystal."]}, "run_times": {"this_property": ["Our DFT code, r²SCAN single point with Bader charges (12 atoms, 400 k-points): 37 s on 4 vCPUs (Intel Xeon)."]}}